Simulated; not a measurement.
{"formula": "Nd2Ru2O7", "space_group": "Fd-3m", "property": "refractive index and optical absorption", "method": {"name": "r²SCAN by independent particles, moved to HSE06's gap, without excitons, local fields, phonons or spin–orbit coupling", "program": "our DFT code", "known_error": "We have no test on magnets or with 4f electrons held in the core, and in our tests on 54 other crystals with direct gaps over 1.2 eV, it missed the refractive index measured below the gap by 3% on average."}, "notes": ["The onsets share the error of HSE06's gap. In our one test on a magnet of a 4d or 5d metal HSE06's gap was about 2 eV wider than the measured one, and in 44 magnetic insulators of 3d metals it missed by 0.7 eV on average.", "The remaining notes are on the crystal's structure and ground state.", "Nd is calculated as trivalent, with its 4f electrons held in the core, so their moment and levels are left out. Its PAW file is pslibrary's, regenerated with an added f projector that was set by agreement with VASP.", "r²SCAN can choose the wrong magnetic order, or give one to a crystal that really has none."], "caution": "Some of these results are doubtful; see the notes after them.", "values": {"refractive_index_at_long_wavelengths": 2.63, "electronic_permittivity": 6.92, "refractive_index_at_589_nm": 3.13, "abbe_number": null, "onset_of_direct_absorption_at_1_per_μm_eV": 1.78, "onset_above_band_gap_eV": 0.22, "onset_of_direct_absorption_at_10_per_μm_eV": 2.01, "direct_absorption_at_589_nm_per_μm": 16, "efficiency_of_an_ideal_solar_cell_0.5_μm_thick_by_direct_absorption_percent": 23.2}, "structure": {"origin_choice": 2, "cell": {"a": 10.381}, "sites": [["Nd", "16c", 0, 0, 0], ["Ru", "16d", 0.5, 0.5, 0.5], ["O", "8a", 0.125, 0.125, 0.125], ["O", "48f", 0.4193, 0.125, 0.125]], "relaxed_in": "r²SCAN", "starting_structure": "a calculated one from the Materials Project"}, "ground_state": {"method": "r²SCAN", "program": "our DFT code", "energy_above_hull_meV_per_atom": 3, "magnetic_order_without_4f_moments": "antiferromagnetic", "kind_of_order_is_decided_in_this_method": false}, "notes_on_the_results": {"notes": ["Every transition is moved up by 1.45 eV, which makes the least direct gap 1.71 eV, as in HSE06. The band gap in HSE06 is 1.56 eV, and without phonons nothing is absorbed between the two.", "The transition across r²SCAN's least direct gap is forbidden or nearly so: its Kane energy 2|p|²/m is under 0.01 eV. No transition at that point up to 3.0 eV higher has a mean Kane energy of 1 eV.", "Some polarisation reaches 1 per μm at 1.76 eV, and at 2.01 eV all of them do, a spread of 0.24 eV.", "Up to 9 eV, the mean ε₂, smoothed, has 5 peaks, of which the lowest in energy and the most prominent are 3.8 at 2.1 eV, 4.5 at 3.4 eV, 6.1 at 5.2 eV and 5.9 at 8.1 eV.", "Light of 589 nm lies above the direct gap, so the index there is the real part of a complex one, which we haven't tested and which can change fast with the wavelength. The mean index doesn't rise from 656 nm to 486, where it is 3.13 and 2.97, so it has no Abbe number.", "Sunlight (AM1.5G) offers 26.9 mA/cm² above the band gap of 1.56 eV, of which a film 500 nm thick on a mirror, with no reflection at its front, absorbs 20.1 by direct transitions. With only the radiative loss of a perfect absorber with that gap, a film's efficiency would be 23.2%. That is as uncertain as the absorption near the edge.", "The shift exceeds the gap that it corrects, so the strength of the absorption near the edge is uncertain. Where that absorption is strong, the index is uncertain too, even at long wavelengths. In a magnet one shift for all transitions is crude, and those within an ion's own shell, which colour many such crystals, are missing. Its magnetic order, with its orbitals, has less symmetry than the given structure, and so adds to any difference between polarisations. Domains, or warmth, would average that part out. The 4f electrons of Nd are held in the core, so every transition from or to them is missing, and the real crystal can absorb light below these onsets.", "The order of its spins splits polarisations that the given structure makes alike, so the spread of the onsets is unsure, and the birefringence may owe something to that order.", "HSE06 can hold up moments and open a false gap in a compound of a 4d or 5d metal that is really a metal, as many ruthenates and molybdates are.", "The remaining notes are on the crystal's structure and ground state.", "The magnetic order is undecided, since the states that were compared may fill their orbitals differently.", "In its magnetic order, a distortion shifts atoms by up to 0.02 Å, which is averaged out in the structure that is given.", "Without a U, the gap in r²SCAN of a compound with moments on an open d shell can be several times too narrow.", "The ground state leaves out spin–orbit coupling, which is strong on Ru, and can change or remove the moments, and with them the order and any gap."]}, "run_times": {"this_property": ["Our DFT code, HSE06 single point with band energies (44 atoms, 18 k-points, bands at 4 k-points, spin-polarised): 10 min on 32 vCPUs (AMD EPYC).", "Our DFT code, r²SCAN single point with independent-particle optics, 2 runs (44 atoms, 72 k-points, spin-polarised): 2.1 min (1 k-point for the optics, 130 empty bands) and 55 min (204 empty bands) on 16 vCPUs (AMD EPYC).", "Together these used 21 vCPU-hours."]}}